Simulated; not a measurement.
{"formula": "Ti3VMo", "space_group": "P2_1/m", "property": "magnetic ground state among collinear orders", "method": {"name": "r²SCAN", "program": "dft", "known_error": "On metals of V to Ni other than oxides and halides in our tests, it told rightly whether a magnet has a net moment or is an antiferromagnet in 82 of 96, made strong magnets' net moments 14% too large on average, and gave moments to 13 of 22 that have no magnetic order. Its competing phases and elements may have used any of our builds. Put on one zero, their energies agreed within 0.13 meV per atom in nine of ten, but about one magnetic run in fifty ended in another state."}, "notes": ["The moments are spins alone, and a site's is that within a sphere whose radius is about 0.4 of its atom's shortest bond.", "A label such as Ti1 counts that element's sites, in the structure's order.", "Plain r²SCAN's moments in the antiferromagnetic metals that we tested were about right where the measured ones are large, but 1 to 2 μB too high where those are about 2 μB or less. Plain r²SCAN also gives moments, small or large, to many metals that have no magnetic order."], "caution": "Some of these results are doubtful; see the notes after them.", "structure": {"cell": {"a": 5.297, "b": 4.487, "c": 6.967, "beta": 102.2}, "sites": [["Ti", "2e", 0.1673, 0.25, 0.0329], ["Ti", "2e", 0.323, 0.25, 0.4547], ["Ti", "2e", 0.7556, 0.25, 0.2524], ["V", "2e", 0.5739, 0.25, 0.841], ["Mo", "2e", 0.9416, 0.25, 0.6563]], "relaxed_in": "r²SCAN", "starting_structure": "a calculated one from the Alexandria database"}, "values": {"magnetic_order": "antiferromagnetic", "kind_of_order_is_decided_in_this_method": true, "net_moment_μB_per_formula_unit": 0.0, "site_moments_μB": {"Ti1": [0.24, -0.24], "Ti2": [0.36, -0.36], "Ti3": [0.25, -0.25], "V": [1.64, -1.64], "Mo": [0.19, -0.19]}, "list_of_orders": [{"order": "spins opposed in all of the V–V pairs at 3.45 Å, none at 5.04 Å and none at 5.09 Å (0.1 μB on Ti)", "energy_meV_per_magnetic_atom": -45}, {"order": "the ground state's order (spins opposed in 1/3 of the Ti3–V pairs at 2.82 Å, all of the V–V pairs at 3.45 Å, all at 5.04 Å and none at 5.09 Å)", "energy_meV_per_magnetic_atom": -43}, {"order": "spins opposed in 2/3 of the Ti3–V pairs at 2.82 Å, all of the V–V pairs at 3.45 Å, none at 5.04 Å and all at 5.09 Å", "energy_meV_per_magnetic_atom": -34}, {"order": "spins opposed in all of the Ti3–V pairs at 2.82 Å, none of the V–V pairs at 3.45 Å, all at 5.04 Å and all at 5.09 Å (0.5 μB on Ti and 1.3 μB on V)", "energy_meV_per_magnetic_atom": -10.2}, {"order": "parallel spins (0.1 μB on Ti and 1.2 μB on V)", "energy_meV_per_magnetic_atom": 0}]}, "ground_state": {"method": "r²SCAN", "program": "dft", "energy_above_hull_meV_per_atom": 8}, "notes_on_the_results": {"notes": ["By their coarse meshes of k-points, the list's energies can be several meV off.", "Spins are opposed in all of the V–V pairs at 3.36 Å and in none at 4.49 Å. The spins form (001) layers 2.2 to 4.6 Å apart, two up and two down.", "This is the lowest state found from 14 collinear starts. The list's distances and energies, per V, are from rougher runs with fewer k-points, on the structure relaxed from parallel spins. With the two compared states relaxed and with the full k-points, this state lies 57 meV per V below parallel spins. The order that is lowest in the list ends 4.1 meV per V above this one. The list leaves out further states, from −22 up."]}}